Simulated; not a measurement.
{"material": "amorphous B₀.₅Ti₀.₅O₁.₀₇N₀.₄₆ on 4H-SiC", "family": "amorphous insulators on GaN and silicon carbide", "design": {"channel": "4H-SiC", "host": "B", "guest": "Ti", "share": 0.5, "nitrogen": 0.3}, "what": "one periodic stack of amorphous B₀.₅Ti₀.₅O₁.₀₇N₀.₄₆ and 4H-SiC(0001), with two interfaces", "formula": "Ti23B23C120H24N25O55Si120", "method": "Quenched from the melt with the learned potential PET-MAD, and partly relaxed in r²SCAN with the channel's inner planes held. The barriers use this stack's line-up, HSE06 edges for the channel, and dielectric-dependent PBE0 edges for the vibrating glass. The channel is two mirrored halves, whose backs are capped with hydrogen and face each other across a gap.", "check_against_measurements": {"summary": "Barriers for holes were compared with 18 photoemission values from three groups, mostly of simple oxides on GaN. A change of insulator within one group's values was 0.63 eV off, against 1.03 eV for predicting no change, but among the metal oxides alone it was hardly better than predicting no change. Barriers for electrons failed the same check (1.6 eV off, no better than no change), and oxynitrides, the interface's own dipole and the other properties are unchecked.", "properties": {"barrier for holes": {"bar": "missed, with an error in a change of 0.63 eV, where 0.5 was allowed and predicting no change gives 1.03", "least_change_taken_as_resolved": "0.65 eV"}}, "failed": {"barrier for electrons": "an error in a change of 1.63 eV, against a bar of 0.50 and 1.60 for predicting no change"}}, "known_limit": "Against 12 measured cases on GaN and SiC, ten of this method's conduction edges were within about 0.8 eV, as often high as low. MgO's was about 3 eV too low, and that of an oxide of Al and Ti 1.5 eV too high. So a change in the barrier for electrons between insulators was no better than predicting none.", "caveats": ["By our own rule, a cell is partly crystallised if its cations' strongest Bragg peak is over half a perfect crystal's. Glassy ones have 0.15 to 0.4 of it, and some lie between.", "The hybrid's gaps of these glasses can miss those of real films by about 2 eV either way. Silica's is 9.9 eV against a measured 8.9 (Afanas'ev and Stesmans, 2000), and MgO's barriers on GaN are 2.3 eV for holes and 0.1 for electrons, against a measured 1.2 and 2.8 (Supardan and colleagues, 2019)."], "quench_ps": 14.1, "partly_crystallised": false, "strongest_bragg_peak_of_the_cations": 0.16, "barriers_ev": {"electrons": 0.114, "holes": 0.812}, "r2scan_gap_at_one_k_point_ev": 1.72, "largest_force_left_ev_angstrom": 0.117, "structure_from_learned_potential": {"lattice_angstrom": [[9.228, 5.328, 0.0], [-9.228, 5.328, 0.0], [0.0, 0.0, 44.232]], "sites_fractional": [["Si", 0.0036, 0.5121, 0.6197], ["Si", 0.1721, 0.8331, 0.6196], ["Si", 0.9991, 0.9985, 0.62], ["Si", 0.1642, 0.3301, 0.6178], ["Si", 0.3247, 0.6626, 0.6187], ["Si", 0.3297, 0.1656, 0.6199], ["Si", 0.4966, 0.5042, 0.62], ["Si", 0.6584, 0.8364, 0.6189], ["Si", 0.5007, 0.0007, 0.6207], ["Si", 0.6665, 0.3351, 0.6192], ["Si", 0.8293, 0.6749, 0.6207], ["Si", 0.8326, 0.1797, 0.6202], ["C", 0.1665, 0.6694, 0.6032], ["C", 0.3353, 0.0023, 0.606], ["C", 0.1635, 0.1634, 0.6044], ["C", 0.3304, 0.4996, 0.6046], ["C", 0.4929, 0.8322, 0.605], ["C", 0.4983, 0.3357, 0.6069], ["C", 0.6635, 0.6709, 0.6054], ["C", 0.8315, 0.0054, 0.6075], ["C", 0.6643, 0.1682, 0.6048], ["C", 0.8317, 0.5059, 0.6067], ["C", 0.001, 0.833, 0.6063], ["C", 0.0005, 0.3403, 0.6058], ["Si", 0.1667, 0.6671, 0.5618], ["Si", 0.3338, 0.0002, 0.563], ["Si", 0.1661, 0.1656, 0.5623], ["Si", 0.333, 0.5002, 0.5623], ["Si", 0.4983, 0.833, 0.5625], ["Si", 0.4995, 0.3336, 0.5632], ["Si", 0.6661, 0.6673, 0.5627], ["Si", 0.8332, 0.0014, 0.5634], ["Si", 0.666, 0.1665, 0.5625], ["Si", 0.8333, 0.5016, 0.5632], ["Si", 0.0003, 0.8328, 0.5631], ["Si", 1.0, 0.3348, 0.5628], ["C", 0.1667, 0.5, 0.5485], ["C", 0.3333, 0.8333, 0.5485], ["C", 0.1667, 1.0, 0.5485], ["C", 0.3333, 0.3333, 0.5485], ["C", 0.5, 0.6667, 0.5485], ["C", 0.5, 0.1667, 0.5485], ["C", 0.6667, 0.5, 0.5485], ["C", 0.8333, 0.8333, 0.5485], ["C", 0.6667, 1.0, 0.5485], ["C", 0.8333, 0.3333, 0.5485], ["C", 0.0, 0.6667, 0.5485], ["C", 0.0, 0.1667, 0.5485], ["Si", 0.1667, 0.5, 0.5057], ["Si", 0.3333, 0.8333, 0.5057], ["Si", 0.1667, 1.0, 0.5057], ["Si", 0.3333, 0.3333, 0.5057], ["Si", 0.5, 0.6667, 0.5057], ["Si", 0.5, 0.1667, 0.5057], ["Si", 0.6667, 0.5, 0.5057], ["Si", 0.8333, 0.8333, 0.5057], ["Si", 0.6667, 1.0, 0.5057], ["Si", 0.8333, 0.3333, 0.5057], ["Si", 0.0, 0.6667, 0.5057], ["Si", 0.0, 0.1667, 0.5057], ["C", 0.1667, 0.6667, 0.4915], ["C", 0.3333, 0.0, 0.4915], ["C", 0.1667, 0.1667, 0.4915], ["C", 0.3333, 0.5, 0.4915], ["C", 0.5, 0.8333, 0.4915], ["C", 0.5, 0.3333, 0.4915], ["C", 0.6667, 0.6667, 0.4915], ["C", 0.8333, 0.0, 0.4915], ["C", 0.6667, 0.1667, 0.4915], ["C", 0.8333, 0.5, 0.4915], ["C", 0.0, 0.8333, 0.4915], ["C", 0.0, 0.3333, 0.4915], ["Si", 0.1667, 0.6667, 0.4488], ["Si", 0.3333, 0.0, 0.4488], ["Si", 0.1667, 0.1667, 0.4488], ["Si", 0.3333, 0.5, 0.4488], ["Si", 0.5, 0.8333, 0.4488], ["Si", 0.5, 0.3333, 0.4488], ["Si", 0.6667, 0.6667, 0.4488], ["Si", 0.8333, 0.0, 0.4488], ["Si", 0.6667, 0.1667, 0.4488], ["Si", 0.8333, 0.5, 0.4488], ["Si", 0.0, 0.8333, 0.4488], ["Si", 0.0, 0.3333, 0.4488], ["C", 1.0, 0.5, 0.4347], ["C", 0.1667, 0.8333, 0.4347], ["C", 0.0, 0.0, 0.4347], ["C", 0.1667, 0.3333, 0.4347], ["C", 0.3333, 0.6667, 0.4347], ["C", 0.3333, 0.1667, 0.4347], ["C", 0.5, 0.5, 0.4347], ["C", 0.6667, 0.8333, 0.4347], ["C", 0.5, 1.0, 0.4347], ["C", 0.6667, 0.3333, 0.4347], ["C", 0.8333, 0.6667, 0.4347], ["C", 0.8333, 0.1667, 0.4347], ["Si", 1.0, 0.5, 0.3919], ["Si", 0.1667, 0.8333, 0.3919], ["Si", 0.0, 0.0, 0.3919], ["Si", 0.1667, 0.3333, 0.3919], ["Si", 0.3333, 0.6667, 0.3919], ["Si", 0.3333, 0.1667, 0.3919], ["Si", 0.5, 0.5, 0.3919], ["Si", 0.6667, 0.8333, 0.3919], ["Si", 0.5, 1.0, 0.3919], ["Si", 0.6667, 0.3333, 0.3919], ["Si", 0.8333, 0.6667, 0.3919], ["Si", 0.8333, 0.1667, 0.3919], ["C", 0.1667, 0.6667, 0.3776], ["C", 0.3333, 0.0, 0.3776], ["C", 0.1667, 0.1667, 0.3776], ["C", 0.3333, 0.5, 0.3776], ["C", 0.5, 0.8333, 0.3776], ["C", 0.5, 0.3333, 0.3776], ["C", 0.6667, 0.6667, 0.3776], ["C", 0.8333, 0.0, 0.3776], ["C", 0.6667, 0.1667, 0.3776], ["C", 0.8333, 0.5, 0.3776], ["C", 0.0, 0.8333, 0.3776], ["C", 0.0, 0.3333, 0.3776], ["H", 0.1667, 0.6667, 0.3534], ["H", 0.3333, 0.0, 0.3534], ["H", 0.1667, 0.1667, 0.3534], ["H", 0.3333, 0.5, 0.3534], ["H", 0.5, 0.8333, 0.3534], ["H", 0.5, 0.3333, 0.3534], ["H", 0.6667, 0.6667, 0.3534], ["H", 0.8333, 0.0, 0.3534], ["H", 0.6667, 0.1667, 0.3534], ["H", 0.8333, 0.5, 0.3534], ["H", 0.0, 0.8333, 0.3534], ["H", 0.0, 0.3333, 0.3534], ["Si", 0.9994, 0.5033, 0.9986], ["Si", 0.1711, 0.838, 0.0007], ["Si", 0.0001, 0.9985, 0.9993], ["Si", 0.1643, 0.3342, 0.9998], ["Si", 0.3363, 0.667, 0.0004], ["Si", 0.3363, 0.1735, 0.0005], ["Si", 0.5021, 0.4964, 0.0019], ["Si", 0.6666, 0.8309, 0.0014], ["Si", 0.4967, 0.9985, 0.9998], ["Si", 0.6667, 0.3289, 0.0003], ["Si", 0.833, 0.668, 0.0006], ["Si", 0.8289, 0.1607, 0.9971], ["C", 0.1683, 0.6678, 0.0134], ["C", 0.3346, 0.0044, 0.0144], ["C", 0.1654, 0.1669, 0.0135], ["C", 0.3337, 0.499, 0.0142], ["C", 0.5012, 0.8344, 0.0145], ["C", 0.5027, 0.3321, 0.0157], ["C", 0.6668, 0.6657, 0.015], ["C", 0.834, 0.9986, 0.0134], ["C", 0.6657, 0.1624, 0.0139], ["C", 0.8323, 0.5001, 0.0134], ["C", 0.0012, 0.8327, 0.0141], ["C", 0.9956, 0.3327, 0.0124], ["Si", 0.1667, 0.6665, 0.0567], ["Si", 0.3339, 0.0013, 0.0571], ["Si", 0.1662, 0.1665, 0.0567], ["Si", 0.3331, 0.4997, 0.057], ["Si", 0.5004, 0.8339, 0.0571], ["Si", 0.5005, 0.3327, 0.0576], ["Si", 0.6668, 0.6666, 0.0575], ["Si", 0.8336, 0.0003, 0.0566], ["Si", 0.6666, 0.1656, 0.0566], ["Si", 0.8331, 0.4999, 0.0567], ["Si", 0.0003, 0.8333, 0.057], ["Si", 0.9986, 0.3331, 0.056], ["C", 0.1667, 0.5, 0.071], ["C", 0.3333, 0.8333, 0.071], ["C", 0.1667, 1.0, 0.071], ["C", 0.3333, 0.3333, 0.071], ["C", 0.5, 0.6667, 0.071], ["C", 0.5, 0.1667, 0.071], ["C", 0.6667, 0.5, 0.071], ["C", 0.8333, 0.8333, 0.071], ["C", 0.6667, 1.0, 0.071], ["C", 0.8333, 0.3333, 0.071], ["C", 0.0, 0.6667, 0.071], ["C", 0.0, 0.1667, 0.071], ["Si", 0.1667, 0.5, 0.1138], ["Si", 0.3333, 0.8333, 0.1138], ["Si", 0.1667, 1.0, 0.1138], ["Si", 0.3333, 0.3333, 0.1138], ["Si", 0.5, 0.6667, 0.1138], ["Si", 0.5, 0.1667, 0.1138], ["Si", 0.6667, 0.5, 0.1138], ["Si", 0.8333, 0.8333, 0.1138], ["Si", 0.6667, 1.0, 0.1138], ["Si", 0.8333, 0.3333, 0.1138], ["Si", 0.0, 0.6667, 0.1138], ["Si", 0.0, 0.1667, 0.1138], ["C", 0.1667, 0.6667, 0.1281], ["C", 0.3333, 0.0, 0.1281], ["C", 0.1667, 0.1667, 0.1281], ["C", 0.3333, 0.5, 0.1281], ["C", 0.5, 0.8333, 0.1281], ["C", 0.5, 0.3333, 0.1281], ["C", 0.6667, 0.6667, 0.1281], ["C", 0.8333, 0.0, 0.1281], ["C", 0.6667, 0.1667, 0.1281], ["C", 0.8333, 0.5, 0.1281], ["C", 0.0, 0.8333, 0.1281], ["C", 0.0, 0.3333, 0.1281], ["Si", 0.1667, 0.6667, 0.1708], ["Si", 0.3333, 0.0, 0.1708], ["Si", 0.1667, 0.1667, 0.1708], ["Si", 0.3333, 0.5, 0.1708], ["Si", 0.5, 0.8333, 0.1708], ["Si", 0.5, 0.3333, 0.1708], ["Si", 0.6667, 0.6667, 0.1708], ["Si", 0.8333, 0.0, 0.1708], ["Si", 0.6667, 0.1667, 0.1708], ["Si", 0.8333, 0.5, 0.1708], ["Si", 0.0, 0.8333, 0.1708], ["Si", 0.0, 0.3333, 0.1708], ["C", 1.0, 0.5, 0.1849], ["C", 0.1667, 0.8333, 0.1849], ["C", 0.0, 0.0, 0.1849], ["C", 0.1667, 0.3333, 0.1849], ["C", 0.3333, 0.6667, 0.1849], ["C", 0.3333, 0.1667, 0.1849], ["C", 0.5, 0.5, 0.1849], ["C", 0.6667, 0.8333, 0.1849], ["C", 0.5, 1.0, 0.1849], ["C", 0.6667, 0.3333, 0.1849], ["C", 0.8333, 0.6667, 0.1849], ["C", 0.8333, 0.1667, 0.1849], ["Si", 1.0, 0.5, 0.2277], ["Si", 0.1667, 0.8333, 0.2277], ["Si", 0.0, 0.0, 0.2277], ["Si", 0.1667, 0.3333, 0.2277], ["Si", 0.3333, 0.6667, 0.2277], ["Si", 0.3333, 0.1667, 0.2277], ["Si", 0.5, 0.5, 0.2277], ["Si", 0.6667, 0.8333, 0.2277], ["Si", 0.5, 1.0, 0.2277], ["Si", 0.6667, 0.3333, 0.2277], ["Si", 0.8333, 0.6667, 0.2277], ["Si", 0.8333, 0.1667, 0.2277], ["C", 0.1667, 0.6667, 0.242], ["C", 0.3333, 0.0, 0.242], ["C", 0.1667, 0.1667, 0.242], ["C", 0.3333, 0.5, 0.242], ["C", 0.5, 0.8333, 0.242], ["C", 0.5, 0.3333, 0.242], ["C", 0.6667, 0.6667, 0.242], ["C", 0.8333, 0.0, 0.242], ["C", 0.6667, 0.1667, 0.242], ["C", 0.8333, 0.5, 0.242], ["C", 0.0, 0.8333, 0.242], ["C", 0.0, 0.3333, 0.242], ["H", 0.1667, 0.6667, 0.2661], ["H", 0.3333, 0.0, 0.2661], ["H", 0.1667, 0.1667, 0.2661], ["H", 0.3333, 0.5, 0.2661], ["H", 0.5, 0.8333, 0.2661], ["H", 0.5, 0.3333, 0.2661], ["H", 0.6667, 0.6667, 0.2661], ["H", 0.8333, 0.0, 0.2661], ["H", 0.6667, 0.1667, 0.2661], ["H", 0.8333, 0.5, 0.2661], ["H", 0.0, 0.8333, 0.2661], ["H", 0.0, 0.3333, 0.2661], ["N", 0.6326, 0.5238, 0.8006], ["O", 0.6201, 0.524, 0.715], ["B", 0.0414, 0.5725, 0.9332], ["O", 0.634, 0.8432, 0.656], ["Ti", 0.8564, 0.0885, 0.9211], ["N", 0.5099, 0.4752, 0.9635], ["N", 0.3145, 0.9377, 0.7716], ["B", 0.5768, 0.0851, 0.822], ["O", 0.9792, 0.6447, 0.9174], ["N", 0.2187, 0.0578, 0.8164], ["Ti", 0.852, 0.3086, 0.8682], ["N", 0.6125, 0.171, 0.7511], ["Ti", 0.717, 0.4257, 0.8149], ["Ti", 0.3847, 0.0339, 0.6883], ["Ti", 0.4402, 0.4798, 0.8885], ["B", 0.1584, 0.6708, 0.6684], ["O", 0.2972, 0.3232, 0.7053], ["O", 0.688, 0.5333, 0.9077], ["N", 0.5352, 0.1971, 0.8195], ["B", 0.6218, 0.2221, 0.7203], ["O", 0.8133, 0.7087, 0.6576], ["B", 0.1623, 0.8326, 0.7673], ["N", 0.1488, 0.5479, 0.9191], ["O", 0.5756, 0.9995, 0.7998], ["O", 0.7885, 0.3585, 0.7856], ["N", 0.474, 0.9868, 0.9602], ["N", 0.3558, 0.3544, 0.9198], ["Ti", 0.4459, 0.3789, 0.7315], ["O", 0.5523, 0.2095, 0.9071], ["O", 0.1352, 0.5145, 0.8014], ["O", 0.996, 0.9828, 0.9622], ["O", 0.3484, 0.2056, 0.9633], ["O", 0.8019, 0.2293, 0.9055], ["N", 0.1721, 0.3107, 0.656], ["B", 0.0952, 0.5784, 0.7786], ["O", 0.2079, 0.3118, 0.8222], ["O", 0.8081, 0.8589, 0.6966], ["N", 0.729, 0.3834, 0.8602], ["O", 0.3952, 0.2662, 0.7644], ["O", 0.9003, 0.5921, 0.8267], ["Ti", 0.147, 0.143, 0.6798], ["O", 0.1327, 0.4438, 0.7036], ["B", 0.9148, 0.84, 0.6767], ["B", 0.752, 0.2728, 0.6717], ["O", 0.3153, 0.1468, 0.6568], ["O", 0.3539, 0.6779, 0.9636], ["O", 0.9617, 0.1158, 0.7078], ["B", 0.7784, 0.8178, 0.8747], ["N", 0.8656, 0.9199, 0.898], ["Ti", 0.8456, 0.5735, 0.8796], ["N", 0.4913, 0.5243, 0.6585], ["B", 0.3296, 0.9311, 0.9469], ["O", 0.8281, 0.2167, 0.6567], ["B", 0.2259, 0.0652, 0.849], ["B", 0.0147, 0.973, 0.8874], ["O", 0.469, 0.3685, 0.8606], ["B", 0.5349, 0.5602, 0.8065], ["Ti", 0.299, 0.4711, 0.6784], ["Ti", 0.1963, 0.5887, 0.8792], ["O", 0.4296, 0.5824, 0.8116], ["O", 0.9373, 0.2332, 0.8438], ["B", 0.8264, 0.9976, 0.7011], ["N", 0.0719, 0.0339, 0.8559], ["B", 0.754, 0.2483, 0.7657], ["O", 0.6664, 0.3103, 0.9634], ["Ti", 0.1014, 0.2484, 0.8576], ["O", 0.0262, 0.5525, 0.6558], ["B", 0.0924, 0.8848, 0.7156], ["Ti", 0.1783, 0.3728, 0.9221], ["Ti", 0.6521, 0.6222, 0.9386], ["Ti", 0.4874, 0.9532, 0.7583], ["B", 0.6123, 0.9474, 0.6718], ["N", 0.1875, 0.8621, 0.9615], ["O", 0.9884, 0.796, 0.6963], ["N", 0.0394, 0.2089, 0.9023], ["Ti", 0.6411, 0.1684, 0.9368], ["O", 0.7466, 0.2708, 0.7029], ["O", 0.6223, 0.9617, 0.911], ["O", 0.1427, 0.2899, 0.7631], ["N", 0.0838, 0.7067, 0.7874], ["Ti", 0.517, 0.2309, 0.8667], ["O", 0.3634, 0.7694, 0.8707], ["B", 0.1272, 0.5593, 0.718], ["N", 0.0043, 0.9822, 0.6588], ["O", 0.3325, 0.9426, 0.9158], ["Ti", 0.2473, 0.4357, 0.792], ["N", 0.0856, 0.5208, 0.7487], ["O", 0.9733, 0.8346, 0.8137], ["O", 0.6563, 0.8061, 0.9634], ["O", 0.0822, 0.8415, 0.7447], ["O", 0.6142, 0.0719, 0.8525], ["O", 0.8592, 0.2167, 0.7582], ["O", 0.9944, 0.5232, 0.962], ["O", 0.8208, 0.7197, 0.8662], ["Ti", 0.3827, 0.1252, 0.7893], ["O", 0.6822, 0.3316, 0.6562], ["B", 0.4509, 0.6528, 0.7389], ["O", 0.4035, 0.519, 0.7526], ["Ti", 0.0196, 0.841, 0.9414], ["N", 0.8096, 0.1363, 0.9585], ["O", 0.6983, 0.001, 0.6974], ["O", 0.4768, 0.7718, 0.7543], ["O", 0.4176, 0.9437, 0.7167], ["N", 0.1111, 0.9495, 0.906], ["B", 0.4035, 0.3388, 0.9491], ["B", 0.2555, 0.9846, 0.8975], ["B", 0.0689, 0.9657, 0.8244], ["O", 0.2014, 0.02, 0.7058], ["O", 0.2868, 0.637, 0.656], ["O", 0.4678, 0.6546, 0.7073], ["N", 0.5186, 0.9991, 0.66], ["O", 0.1983, 0.8154, 0.6561], ["N", 0.3203, 0.0586, 0.87], ["N", 0.5248, 0.6653, 0.9134], ["B", 0.9859, 0.7095, 0.8091], ["O", 0.1627, 0.6769, 0.7005], ["N", 0.2509, 0.4478, 0.8766], ["Ti", 0.5545, 0.8921, 0.8723], ["O", 0.501, 0.2197, 0.7075], ["Ti", 0.625, 0.6492, 0.6869], ["Ti", 0.5089, 0.7922, 0.9387], ["Ti", 0.0263, 0.3029, 0.7375], ["O", 0.6648, 0.8157, 0.8596], ["O", 0.9943, 0.5037, 0.8704], ["O", 0.1633, 0.3404, 0.9632], ["O", 0.8321, 0.6858, 0.9628]]}, "structure_after_r2scan": {"lattice_angstrom": [[9.228, 5.328, 0.0], [-9.228, 5.328, 0.0], [0.0, 0.0, 44.232]], "sites_fractional": [["Si", 0.0034, 0.5107, 0.6198], ["Si", 0.1723, 0.8319, 0.6198], ["Si", 0.9986, 0.9965, 0.6202], ["Si", 0.1646, 0.3282, 0.618], ["Si", 0.3249, 0.6613, 0.6187], ["Si", 0.3304, 0.164, 0.6201], ["Si", 0.4973, 0.5033, 0.62], ["Si", 0.6589, 0.8352, 0.6189], ["Si", 0.5017, 0.9997, 0.6205], ["Si", 0.6667, 0.334, 0.6192], ["Si", 0.8294, 0.673, 0.6206], ["Si", 0.8328, 0.1786, 0.6201], ["C", 0.1666, 0.6684, 0.6033], ["C", 0.3354, 0.0009, 0.6061], ["C", 0.164, 0.1618, 0.6046], ["C", 0.3306, 0.4984, 0.6047], ["C", 0.4932, 0.8307, 0.6051], ["C", 0.4985, 0.3344, 0.607], ["C", 0.6642, 0.6701, 0.6054], ["C", 0.8316, 0.0044, 0.6075], ["C", 0.6646, 0.1675, 0.6046], ["C", 0.8317, 0.5045, 0.6067], ["C", 0.0012, 0.8314, 0.6063], ["C", 0.0011, 0.3392, 0.606], ["Si", 0.1667, 0.667, 0.5619], ["Si", 0.3339, 0.9999, 0.563], ["Si", 0.1661, 0.1652, 0.5624], ["Si", 0.333, 0.4999, 0.5624], ["Si", 0.4981, 0.8326, 0.5626], ["Si", 0.4995, 0.3334, 0.5633], ["Si", 0.666, 0.6671, 0.5627], ["Si", 0.8332, 0.0013, 0.5634], ["Si", 0.666, 0.1663, 0.5625], ["Si", 0.8333, 0.5014, 0.5632], ["Si", 0.0004, 0.8325, 0.5631], ["Si", 0.0002, 0.3346, 0.5629], ["C", 0.1667, 0.5, 0.5485], ["C", 0.3333, 0.8333, 0.5485], ["C", 0.1667, 1.0, 0.5485], ["C", 0.3333, 0.3333, 0.5485], ["C", 0.5, 0.6667, 0.5485], ["C", 0.5, 0.1667, 0.5485], ["C", 0.6667, 0.5, 0.5485], ["C", 0.8333, 0.8333, 0.5485], ["C", 0.6667, 1.0, 0.5485], ["C", 0.8333, 0.3333, 0.5485], ["C", 0.0, 0.6667, 0.5485], ["C", 0.0, 0.1667, 0.5485], ["Si", 0.1667, 0.5, 0.5057], ["Si", 0.3333, 0.8333, 0.5057], ["Si", 0.1667, 1.0, 0.5057], ["Si", 0.3333, 0.3333, 0.5057], ["Si", 0.5, 0.6667, 0.5057], ["Si", 0.5, 0.1667, 0.5057], ["Si", 0.6667, 0.5, 0.5057], ["Si", 0.8333, 0.8333, 0.5057], ["Si", 0.6667, 1.0, 0.5057], ["Si", 0.8333, 0.3333, 0.5057], ["Si", 0.0, 0.6667, 0.5057], ["Si", 0.0, 0.1667, 0.5057], ["C", 0.1667, 0.6667, 0.4915], ["C", 0.3333, 0.0, 0.4915], ["C", 0.1667, 0.1667, 0.4915], ["C", 0.3333, 0.5, 0.4915], ["C", 0.5, 0.8333, 0.4915], ["C", 0.5, 0.3333, 0.4915], ["C", 0.6667, 0.6667, 0.4915], ["C", 0.8333, 0.0, 0.4915], ["C", 0.6667, 0.1667, 0.4915], ["C", 0.8333, 0.5, 0.4915], ["C", 0.0, 0.8333, 0.4915], ["C", 0.0, 0.3333, 0.4915], ["Si", 0.1667, 0.6667, 0.4488], ["Si", 0.3333, 0.0, 0.4488], ["Si", 0.1667, 0.1667, 0.4488], ["Si", 0.3333, 0.5, 0.4488], ["Si", 0.5, 0.8333, 0.4488], ["Si", 0.5, 0.3333, 0.4488], ["Si", 0.6667, 0.6667, 0.4488], ["Si", 0.8333, 0.0, 0.4488], ["Si", 0.6667, 0.1667, 0.4488], ["Si", 0.8333, 0.5, 0.4488], ["Si", 0.0, 0.8333, 0.4488], ["Si", 0.0, 0.3333, 0.4488], ["C", 1.0, 0.5, 0.4347], ["C", 0.1667, 0.8333, 0.4347], ["C", 0.0, 0.0, 0.4347], ["C", 0.1667, 0.3333, 0.4347], ["C", 0.3333, 0.6667, 0.4347], ["C", 0.3333, 0.1667, 0.4347], ["C", 0.5, 0.5, 0.4347], ["C", 0.6667, 0.8333, 0.4347], ["C", 0.5, 1.0, 0.4347], ["C", 0.6667, 0.3333, 0.4347], ["C", 0.8333, 0.6667, 0.4347], ["C", 0.8333, 0.1667, 0.4347], ["Si", 1.0, 0.5, 0.3919], ["Si", 0.1667, 0.8333, 0.3919], ["Si", 0.0, 0.0, 0.3919], ["Si", 0.1667, 0.3333, 0.3919], ["Si", 0.3333, 0.6667, 0.3919], ["Si", 0.3333, 0.1667, 0.3919], ["Si", 0.5, 0.5, 0.3919], ["Si", 0.6667, 0.8333, 0.3919], ["Si", 0.5, 1.0, 0.3919], ["Si", 0.6667, 0.3333, 0.3919], ["Si", 0.8333, 0.6667, 0.3919], ["Si", 0.8333, 0.1667, 0.3919], ["C", 0.1667, 0.6667, 0.3776], ["C", 0.3333, 0.0, 0.3776], ["C", 0.1667, 0.1667, 0.3776], ["C", 0.3333, 0.5, 0.3776], ["C", 0.5, 0.8333, 0.3776], ["C", 0.5, 0.3333, 0.3776], ["C", 0.6667, 0.6667, 0.3776], ["C", 0.8333, 0.0, 0.3776], ["C", 0.6667, 0.1667, 0.3776], ["C", 0.8333, 0.5, 0.3776], ["C", 0.0, 0.8333, 0.3776], ["C", 0.0, 0.3333, 0.3776], ["H", 0.1667, 0.6667, 0.3534], ["H", 0.3333, 0.0, 0.3534], ["H", 0.1667, 0.1667, 0.3534], ["H", 0.3333, 0.5, 0.3534], ["H", 0.5, 0.8333, 0.3534], ["H", 0.5, 0.3333, 0.3534], ["H", 0.6667, 0.6667, 0.3534], ["H", 0.8333, 0.0, 0.3534], ["H", 0.6667, 0.1667, 0.3534], ["H", 0.8333, 0.5, 0.3534], ["H", 0.0, 0.8333, 0.3534], ["H", 0.0, 0.3333, 0.3534], ["Si", 0.0012, 0.5024, 0.9987], ["Si", 0.1727, 0.837, 0.0009], ["Si", 0.0013, 0.9976, 0.9992], ["Si", 0.165, 0.3331, 0.9999], ["Si", 0.337, 0.6662, 0.0003], ["Si", 0.337, 0.1727, 0.0005], ["Si", 0.5032, 0.4952, 0.0016], ["Si", 0.6674, 0.8294, 0.0011], ["Si", 0.4976, 0.9979, 1.0], ["Si", 0.6679, 0.3282, 0.0002], ["Si", 0.8346, 0.6674, 0.0004], ["Si", 0.8294, 0.1593, 0.997], ["C", 0.1693, 0.6668, 0.0136], ["C", 0.3354, 0.0041, 0.0146], ["C", 0.1662, 0.166, 0.0136], ["C", 0.3347, 0.4982, 0.014], ["C", 0.5023, 0.8334, 0.0145], ["C", 0.5038, 0.3312, 0.0157], ["C", 0.6679, 0.6648, 0.0149], ["C", 0.8349, 0.9973, 0.0133], ["C", 0.6669, 0.1621, 0.014], ["C", 0.8337, 0.4995, 0.0132], ["C", 0.0025, 0.8322, 0.0141], ["C", 0.9967, 0.332, 0.0124], ["Si", 0.1669, 0.6663, 0.0566], ["Si", 0.334, 0.0013, 0.0571], ["Si", 0.1662, 0.1662, 0.0566], ["Si", 0.3334, 0.4996, 0.0568], ["Si", 0.5007, 0.8338, 0.057], ["Si", 0.5007, 0.3325, 0.0575], ["Si", 0.6668, 0.6662, 0.0573], ["Si", 0.8336, 0.9999, 0.0564], ["Si", 0.6667, 0.1654, 0.0566], ["Si", 0.8332, 0.4997, 0.0565], ["Si", 0.0004, 0.8331, 0.0569], ["Si", 0.9985, 0.3327, 0.056], ["C", 0.1667, 0.5, 0.071], ["C", 0.3333, 0.8333, 0.071], ["C", 0.1667, 1.0, 0.071], ["C", 0.3333, 0.3333, 0.071], ["C", 0.5, 0.6667, 0.071], ["C", 0.5, 0.1667, 0.071], ["C", 0.6667, 0.5, 0.071], ["C", 0.8333, 0.8333, 0.071], ["C", 0.6667, 1.0, 0.071], ["C", 0.8333, 0.3333, 0.071], ["C", 0.0, 0.6667, 0.071], ["C", 0.0, 0.1667, 0.071], ["Si", 0.1667, 0.5, 0.1138], ["Si", 0.3333, 0.8333, 0.1138], ["Si", 0.1667, 1.0, 0.1138], ["Si", 0.3333, 0.3333, 0.1138], ["Si", 0.5, 0.6667, 0.1138], ["Si", 0.5, 0.1667, 0.1138], ["Si", 0.6667, 0.5, 0.1138], ["Si", 0.8333, 0.8333, 0.1138], ["Si", 0.6667, 1.0, 0.1138], ["Si", 0.8333, 0.3333, 0.1138], ["Si", 0.0, 0.6667, 0.1138], ["Si", 0.0, 0.1667, 0.1138], ["C", 0.1667, 0.6667, 0.1281], ["C", 0.3333, 0.0, 0.1281], ["C", 0.1667, 0.1667, 0.1281], ["C", 0.3333, 0.5, 0.1281], ["C", 0.5, 0.8333, 0.1281], ["C", 0.5, 0.3333, 0.1281], ["C", 0.6667, 0.6667, 0.1281], ["C", 0.8333, 0.0, 0.1281], ["C", 0.6667, 0.1667, 0.1281], ["C", 0.8333, 0.5, 0.1281], ["C", 0.0, 0.8333, 0.1281], ["C", 0.0, 0.3333, 0.1281], ["Si", 0.1667, 0.6667, 0.1708], ["Si", 0.3333, 0.0, 0.1708], ["Si", 0.1667, 0.1667, 0.1708], ["Si", 0.3333, 0.5, 0.1708], ["Si", 0.5, 0.8333, 0.1708], ["Si", 0.5, 0.3333, 0.1708], ["Si", 0.6667, 0.6667, 0.1708], ["Si", 0.8333, 0.0, 0.1708], ["Si", 0.6667, 0.1667, 0.1708], ["Si", 0.8333, 0.5, 0.1708], ["Si", 0.0, 0.8333, 0.1708], ["Si", 0.0, 0.3333, 0.1708], ["C", 1.0, 0.5, 0.1849], ["C", 0.1667, 0.8333, 0.1849], ["C", 0.0, 0.0, 0.1849], ["C", 0.1667, 0.3333, 0.1849], ["C", 0.3333, 0.6667, 0.1849], ["C", 0.3333, 0.1667, 0.1849], ["C", 0.5, 0.5, 0.1849], ["C", 0.6667, 0.8333, 0.1849], ["C", 0.5, 1.0, 0.1849], ["C", 0.6667, 0.3333, 0.1849], ["C", 0.8333, 0.6667, 0.1849], ["C", 0.8333, 0.1667, 0.1849], ["Si", 1.0, 0.5, 0.2277], ["Si", 0.1667, 0.8333, 0.2277], ["Si", 0.0, 0.0, 0.2277], ["Si", 0.1667, 0.3333, 0.2277], ["Si", 0.3333, 0.6667, 0.2277], ["Si", 0.3333, 0.1667, 0.2277], ["Si", 0.5, 0.5, 0.2277], ["Si", 0.6667, 0.8333, 0.2277], ["Si", 0.5, 1.0, 0.2277], ["Si", 0.6667, 0.3333, 0.2277], ["Si", 0.8333, 0.6667, 0.2277], ["Si", 0.8333, 0.1667, 0.2277], ["C", 0.1667, 0.6667, 0.242], ["C", 0.3333, 0.0, 0.242], ["C", 0.1667, 0.1667, 0.242], ["C", 0.3333, 0.5, 0.242], ["C", 0.5, 0.8333, 0.242], ["C", 0.5, 0.3333, 0.242], ["C", 0.6667, 0.6667, 0.242], ["C", 0.8333, 0.0, 0.242], ["C", 0.6667, 0.1667, 0.242], ["C", 0.8333, 0.5, 0.242], ["C", 0.0, 0.8333, 0.242], ["C", 0.0, 0.3333, 0.242], ["H", 0.1667, 0.6667, 0.2661], ["H", 0.3333, 0.0, 0.2661], ["H", 0.1667, 0.1667, 0.2661], ["H", 0.3333, 0.5, 0.2661], ["H", 0.5, 0.8333, 0.2661], ["H", 0.5, 0.3333, 0.2661], ["H", 0.6667, 0.6667, 0.2661], ["H", 0.8333, 0.0, 0.2661], ["H", 0.6667, 0.1667, 0.2661], ["H", 0.8333, 0.5, 0.2661], ["H", 0.0, 0.8333, 0.2661], ["H", 0.0, 0.3333, 0.2661], ["N", 0.6447, 0.5165, 0.7974], ["O", 0.6204, 0.5193, 0.7151], ["B", 0.0459, 0.5691, 0.9332], ["O", 0.6348, 0.8408, 0.6561], ["Ti", 0.8596, 0.0849, 0.9205], ["N", 0.5132, 0.474, 0.9631], ["N", 0.3175, 0.9344, 0.7716], ["B", 0.5841, 0.0866, 0.8217], ["O", 0.9856, 0.6424, 0.9173], ["N", 0.2246, 0.0512, 0.8166], ["Ti", 0.8558, 0.3026, 0.868], ["N", 0.6141, 0.1667, 0.7511], ["Ti", 0.7248, 0.4192, 0.8144], ["Ti", 0.3823, 0.024, 0.6875], ["Ti", 0.4406, 0.4775, 0.8879], ["B", 0.1594, 0.6678, 0.6685], ["O", 0.2981, 0.3188, 0.7055], ["O", 0.6945, 0.5318, 0.9078], ["N", 0.542, 0.1972, 0.8198], ["B", 0.6208, 0.2171, 0.7204], ["O", 0.8134, 0.705, 0.6575], ["B", 0.1665, 0.8278, 0.7671], ["N", 0.1514, 0.5407, 0.9192], ["O", 0.5789, 0.9998, 0.7993], ["O", 0.7956, 0.3445, 0.7868], ["N", 0.4764, 0.9876, 0.9605], ["N", 0.3583, 0.3524, 0.9196], ["Ti", 0.4494, 0.3665, 0.7305], ["O", 0.5567, 0.2047, 0.9069], ["O", 0.1484, 0.5126, 0.8013], ["O", 0.9986, 0.9807, 0.962], ["O", 0.3495, 0.2042, 0.9634], ["O", 0.8022, 0.2207, 0.9051], ["N", 0.1744, 0.3072, 0.6561], ["B", 0.1038, 0.5733, 0.7787], ["O", 0.2106, 0.3035, 0.8218], ["O", 0.8083, 0.8546, 0.6968], ["N", 0.7339, 0.3796, 0.8602], ["O", 0.3958, 0.2619, 0.7651], ["O", 0.9071, 0.5859, 0.8266], ["Ti", 0.1472, 0.1389, 0.68], ["O", 0.1348, 0.4397, 0.7035], ["B", 0.9151, 0.8361, 0.6767], ["B", 0.7503, 0.2701, 0.6716], ["O", 0.3165, 0.1435, 0.657], ["O", 0.3546, 0.6784, 0.9636], ["O", 0.9642, 0.1107, 0.7073], ["B", 0.7806, 0.8126, 0.8747], ["N", 0.8695, 0.9152, 0.8976], ["Ti", 0.8486, 0.5697, 0.8794], ["N", 0.492, 0.5236, 0.6586], ["B", 0.3331, 0.9295, 0.947], ["O", 0.8278, 0.2155, 0.6566], ["B", 0.2306, 0.0601, 0.849], ["B", 0.0187, 0.9669, 0.8871], ["O", 0.4774, 0.3696, 0.8608], ["B", 0.546, 0.549, 0.8053], ["Ti", 0.3011, 0.4681, 0.6781], ["Ti", 0.1995, 0.5833, 0.879], ["O", 0.439, 0.5667, 0.8116], ["O", 0.9418, 0.2294, 0.8431], ["B", 0.8279, 0.9935, 0.7009], ["N", 0.0762, 0.0282, 0.8557], ["B", 0.7563, 0.239, 0.7655], ["O", 0.6685, 0.3089, 0.9634], ["Ti", 0.1052, 0.2427, 0.8566], ["O", 0.0263, 0.5529, 0.6558], ["B", 0.092, 0.88, 0.7158], ["Ti", 0.1805, 0.3679, 0.9227], ["Ti", 0.656, 0.6195, 0.9385], ["Ti", 0.4884, 0.9471, 0.7583], ["B", 0.614, 0.9454, 0.6719], ["N", 0.1906, 0.8597, 0.9617], ["O", 0.9876, 0.7918, 0.6966], ["N", 0.0407, 0.2046, 0.9022], ["Ti", 0.6434, 0.1641, 0.9375], ["O", 0.7446, 0.2674, 0.7028], ["O", 0.622, 0.9551, 0.9105], ["O", 0.1446, 0.2805, 0.7629], ["N", 0.0906, 0.7003, 0.7871], ["Ti", 0.5207, 0.2286, 0.867], ["O", 0.3675, 0.7642, 0.871], ["B", 0.129, 0.5543, 0.7181], ["N", 0.0044, 0.9783, 0.6588], ["O", 0.3363, 0.936, 0.9158], ["Ti", 0.2546, 0.429, 0.7908], ["N", 0.0912, 0.5131, 0.7489], ["O", 0.9801, 0.8278, 0.8135], ["O", 0.6569, 0.8028, 0.9632], ["O", 0.0841, 0.8358, 0.7448], ["O", 0.6257, 0.0733, 0.8519], ["O", 0.8604, 0.2087, 0.7563], ["O", 0.9993, 0.5219, 0.9621], ["O", 0.8222, 0.7148, 0.8654], ["Ti", 0.3883, 0.123, 0.7896], ["O", 0.6811, 0.3294, 0.6562], ["B", 0.4498, 0.6458, 0.7391], ["O", 0.4044, 0.5121, 0.7523], ["Ti", 0.0252, 0.8403, 0.9414], ["N", 0.8073, 0.1322, 0.9584], ["O", 0.7007, 0.9989, 0.6976], ["O", 0.4694, 0.7633, 0.7546], ["O", 0.4195, 0.9409, 0.7164], ["N", 0.1157, 0.9454, 0.9057], ["B", 0.407, 0.3373, 0.949], ["B", 0.2609, 0.9798, 0.8975], ["B", 0.0745, 0.9586, 0.8241], ["O", 0.2003, 0.0152, 0.7059], ["O", 0.286, 0.6331, 0.6561], ["O", 0.4723, 0.6534, 0.7077], ["N", 0.5212, 0.9981, 0.66], ["O", 0.2023, 0.8153, 0.6565], ["N", 0.3254, 0.054, 0.87], ["N", 0.5251, 0.6589, 0.9137], ["B", 0.9929, 0.7027, 0.8088], ["O", 0.1632, 0.6723, 0.7008], ["N", 0.2523, 0.4426, 0.8756], ["Ti", 0.5582, 0.8922, 0.8716], ["O", 0.4985, 0.2147, 0.7081], ["Ti", 0.6267, 0.646, 0.6872], ["Ti", 0.5097, 0.7876, 0.9384], ["Ti", 0.0307, 0.2965, 0.737], ["O", 0.6657, 0.8117, 0.8602], ["O", 0.9978, 0.4984, 0.871], ["O", 0.1619, 0.3352, 0.9633], ["O", 0.8358, 0.6858, 0.9627]]}, "definitions": "The barrier for holes is the channel's valence edge less the insulator's, and that for electrons is the insulator's conduction edge less the channel's. By our own rule, the glass's valence edge passes over one filled level for every 20 anions, which in oxides usually puts it 0.2 to 0.7 eV under the highest, and with nitrogen can put it further. Its conduction edge passes over up to as many empty levels that are spread over fewer than ten atoms.", "run_times": ["r²SCAN and HSE06 on the channel's crystal (8 atoms): 8 s on 16 vCPUs (Intel Xeon).", "melt, quench and vibrations of the glass with PET-MAD, 6 runs (121 atoms): 1,497 to 3,290 s each on 4 vCPUs (AMD EPYC, Intel Xeon).", "r²SCAN relaxation of the glass in the DFT code, 6 runs (121 atoms): 333 to 640 s each on 16 vCPUs (AMD EPYC, Intel Xeon).", "levels of the glass in the DFT code, once with HSE06 and twice with dielectric-dependent PBE0, 6 runs (121 atoms): 340 to 1,457 s each on 16 vCPUs (AMD EPYC, Intel Xeon).", "melt and quench of the insulator on the channel with PET-MAD, 10 runs (294 atoms): 616 to 1,744 s each on 16 vCPUs (AMD EPYC, Intel Xeon).", "r²SCAN relaxation of the stack in the DFT code, 10 runs (390 atoms): 265 to 1,107 s each on 16 vCPUs (Intel Xeon)."]}